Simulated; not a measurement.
{"formula": "PdBr2", "space_group": "C2/c", "property": "phonon spectrum", "method": {"name": "harmonic phonons by finite displacements in r²SCAN+rVV10", "program": "The DFT code for the forces and phonopy 4.13 for the interpolation, with our own scripts for the force constants and sums", "known_error": "In our tests of r²SCAN on insulators without moments, the highest optical frequency at Γ, without any longitudinal shift, was typically 1.3% from the measured one (91 crystals) and the entropy at 298 K 1.2% (62), with nine in ten within about 6 and 4%, but one soft polar mode was 30% too low."}, "notes": ["The force constants are from frozen waves at 6 distinct wavevectors, on a superlattice that is at least 7 Å across.", "The LO–TO splitting is from Born charges and ε∞ found by perturbation theory with r²SCAN.", "The sums over the modes are given whether or not the crystal survives to each temperature, and leave out anharmonicity and thermal expansion.", "An instability between the calculated wavevectors could be missed, as could a weak one to a uniform strain.", "The Debye temperature is that of a Debye spectrum with the same mean frequency, and can lie far from the usual one, which rests on the sound waves.", "The dispersion's lines are in the reciprocal axes of the conventional cell, and run from Γ up to the wave that doubles the primitive cell. A point with * is interpolated, which is least sure for the lowest branches, and can make a real mode imaginary. At ζ = 0 the longitudinal modes have their shift for that direction. On a superlattice under 10 Å across, a low mode with * can be off by half or more, as one was in our test of HfVGe.", "Wavevectors q are in the reciprocal axes of the conventional cell.", "The remaining notes are on the crystal's structure and ground state.", "A real form can lie above another if it is made at high pressure or temperature. DFT can also misrank two forms, as r²SCAN puts rutile above anatase, and hcp Co above bcc."], "caution": "Some of these results are doubtful; see the notes after them.", "values": {"has_imaginary_modes": false, "highest_frequency_cm-1": 264, "optical_frequencies_at_gamma_cm-1": [29, 68, 77, 87, 96, 118, 130, 155, 170, 180, 203, 228, 238, 242, 264], "frequencies_at_zone_boundary_cm-1": {"q = (1, 0, 0)": [18, 20, 26, 42, 73, 77, 81, 99, 120, 129, 152, 170, 179, 198, 229, 242, 249, 263], "q = (0, 0, 1/2)": [24, 24, 44, 44, 74, 74, 88, 88, 109, 109, 168, 168, 192, 192, 235, 235, 258, 258], "q = (1/2, 1/2, 0)": [28, 30, 55, 63, 71, 88, 96, 100, 120, 131, 156, 173, 175, 200, 226, 240, 241, 264], "q = (1, 0, 1/2)": [31, 31, 43, 43, 66, 66, 86, 86, 109, 109, 171, 171, 193, 193, 235, 235, 252, 252], "q = (1/2, 1/2, 1/2)": [40, 45, 50, 51, 87, 87, 90, 90, 111, 111, 167, 170, 192, 194, 234, 236, 252, 256]}, "dispersion_cm-1": {"(ζ, 0, 0)": {"ζ = 0": [0, 0, 0, 29, 68, 77, 87, 97, 118, 130, 155, 170, 180, 203, 228, 238, 246, 264], "ζ = 1/4*": [6, 10, 16, 28, 69, 77, 87, 97, 118, 129, 155, 170, 180, 202, 228, 238, 246, 263], "ζ = 1/2*": [11, 18, 25, 29, 70, 77, 85, 98, 119, 128, 154, 171, 179, 200, 229, 240, 247, 263], "ζ = 3/4*": [15, 22, 24, 38, 72, 77, 82, 99, 119, 129, 152, 170, 179, 199, 229, 241, 248, 263], "ζ = 1": [18, 20, 26, 42, 73, 77, 81, 99, 120, 129, 152, 170, 179, 198, 229, 242, 249, 263]}, "(0, ζ, 0)": {"ζ = 0": [0, 0, 0, 29, 68, 77, 87, 97, 118, 130, 155, 170, 180, 203, 228, 238, 242, 264], "ζ = 1/4*": [15, 20, 39, 50, 74, 78, 94, 96, 119, 130, 156, 171, 178, 202, 227, 239, 240, 264], "ζ = 1/2*": [29, 30, 54, 64, 71, 87, 97, 99, 120, 130, 156, 173, 175, 200, 226, 240, 241, 263], "ζ = 3/4*": [29, 38, 41, 47, 74, 82, 90, 98, 120, 129, 154, 171, 177, 198, 228, 242, 245, 263], "ζ = 1": [18, 20, 26, 42, 73, 77, 81, 99, 120, 129, 152, 170, 179, 198, 229, 242, 249, 263]}, "(0, 0, ζ)": {"ζ = 0": [0, 0, 0, 29, 68, 77, 87, 97, 118, 130, 155, 170, 180, 203, 228, 242, 247, 264], "ζ = 1/8*": [7, 9, 17, 32, 64, 83, 86, 94, 116, 127, 157, 170, 181, 202, 229, 241, 248, 263], "ζ = 1/4*": [13, 20, 28, 38, 63, 82, 88, 93, 112, 122, 161, 170, 183, 200, 230, 240, 250, 262], "ζ = 3/8*": [19, 27, 36, 45, 73, 77, 79, 102, 102, 116, 165, 170, 188, 197, 232, 237, 254, 260], "ζ = 1/2": [24, 24, 44, 44, 74, 74, 88, 88, 109, 109, 168, 168, 192, 192, 235, 235, 258, 258]}}, "density_of_states": {"bin_width_cm-1": 20, "percent_of_modes": [1, 11, 9, 8, 15, 9, 3, 3, 10, 9, 1, 9, 10, 3]}, "mean_frequency_cm-1": 134, "mean_frequency_by_element_cm-1": {"Pd": 146, "Br": 128}, "debye_temperature_of_the_mean_frequency_K": 257, "widest_gap_cm-1": 23, "branch_groups": [{"branches": 10, "range_cm-1": [0, 131], "kinetic_energy_percent": {"Br": 66, "Pd": 34}}, {"branches": 4, "range_cm-1": [152, 203], "kinetic_energy_percent": {"Br": 99}}, {"branches": 4, "range_cm-1": [226, 264], "kinetic_energy_percent": {"Pd": 63, "Br": 37}}], "zero_point_energy_meV_per_atom": 24.9, "vibrational_free_energy_meV_per_atom": {"50 K": 23, "100 K": 16, "200 K": -10, "298 K": -48, "600 K": -209, "1000 K": -481}, "vibrational_entropy_J_per_K_mol_atoms": {"50 K": 8.2, "100 K": 18.2, "200 K": 32.5, "298 K": 41.8, "600 K": 58.8, "1000 K": 71.4}, "isochoric_heat_capacity_J_per_K_mol_atoms": {"50 K": 10.8, "100 K": 18.0, "200 K": 22.6, "298 K": 23.8, "600 K": 24.7, "1000 K": 24.8}, "isochoric_specific_heat_at_298_K_J_per_g_K": 0.269, "mean_on_site_force_constant_N_per_m": {"Pd": 182, "Br": 100}, "rms_displacement_along_one_axis_at_298_K_Å": {"Pd": 0.146, "Br": 0.163}, "rms_displacement_along_one_axis_at_0_K_Å": {"Pd": 0.044, "Br": 0.051}, "rms_displacement_by_axis_at_298_K_Å": {"Pd": {"a": 0.146, "b": 0.165, "c": 0.125}, "Br": {"a": 0.153, "b": 0.189, "c": 0.144}}}, "measured": ["Measured on PdBr2 (monoclinic, P21/c): standard entropy 140 J/(mol K).", "Measured on PdBr2 (P21/c): standard entropy 125 J/(mol K) (298 K, transpiration)."], "structure": {"cell": {"a": 12.845, "b": 3.918, "c": 6.519, "beta": 101.43}, "sites": [["Pd", "4a", 0, 0, 0], ["Br", "8f", 0.1327, 0.188, 0.3019]], "relaxed_in": "r²SCAN+rVV10", "starting_structure": "a measured one from the Crystallography Open Database"}, "ground_state": {"method": "r²SCAN+rVV10", "program": "dft", "energy_above_hull_meV_per_atom": 21, "magnetic_order": "none"}, "notes_on_the_results": {"notes": ["The optical frequencies at Γ are without the shift of the longitudinal modes, which takes none above the highest.", "The zone's boundary is listed only where a wave doubles the cell. The softest mode there has 100% of its kinetic energy on Br, and moves the atoms mostly along b. Br moves furthest.", "The displacements are rough, since they rest on long waves that slide layers, chains or molecules past one another.", "The remaining notes are on the crystal's structure and ground state.", "The crystal lies 21 meV per atom above another structure of this formula, one built by analogy with a form of PdI₂, in space group P2_1/c.", "In our tests on compounds of Rh, Ir, Pd, Pt or Au with oxygen or a halogen, so narrow a gap in r²SCAN+rVV10 was typically 45 to 65% narrower than HSE06's, which may itself be too wide."]}, "run_times": {"this_property": ["r²SCAN+rVV10 single point (6 atoms, 384 k-points): 20 s on 4 vCPUs (AMD EPYC).", "r²SCAN+rVV10 single point, 51 runs: from 9 s (6 atoms, 384 k-points) to 26 s (12 atoms, 192 k-points) on 16 vCPUs (AMD EPYC), summing to 15 min.", "r²SCAN DFPT permittivity and Born charges with their ground state (6 atoms, 128 k-points, further k-points of its own for the field's response): 16 s on 16 vCPUs (AMD EPYC).", "phonopy, phonon spectrum and thermal properties from given force constants (6 atoms): 2 s on 4 vCPUs (Intel Xeon).", "phonopy, phonon density of states from given force constants (6 atoms): 2 s on 4 vCPUs (Intel Xeon).", "phonopy, phonon dispersion from given force constants (6 atoms): 1 s on 4 vCPUs (Intel Xeon).", "Together these used 4.0 vCPU-hours."]}}